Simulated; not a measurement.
{"formula": "Cs2PbTeSe", "space_group": "P2_1/m", "property": "refractive index and optical absorption", "method": {"name": "r²SCAN+rVV10 by independent particles, moved to HSE06's gap, without excitons, local fields, phonons or spin–orbit coupling", "program": "dft", "known_error": "In our tests on 54 crystals with direct gaps over 1.2 eV, it missed the refractive index measured below the gap by 3% on average, while Abbe numbers were about a quarter too high, and absorption near the edge was often only half the measured."}, "notes": ["If p, d or f levels of Pb and Te form a band edge, spin–orbit coupling mixes them, which can brighten a weak or forbidden transition, though not one that parity forbids, and can shrink the spread between polarisations.", "The onsets share the error of HSE06's gap. In our tests on 56 compounds of Tl, Pb or Bi, HSE06 without spin–orbit coupling missed the measured gap by 0.5 eV on average, and was usually too wide.", "The remaining notes are on the crystal's structure and ground state.", "Without spin–orbit coupling, the gap in r²SCAN+rVV10 of a compound of Pb, Bi or Po can be far wider than the real one, as it is in PbTe and Bi₂Te₃.", "With spin–orbit coupling a gap in r²SCAN+rVV10 is usually too narrow, so it needn't be nearer the real one than the gap without."], "caution": "Some of these results are doubtful; see the notes after them.", "structure": {"cell": {"a": 9.911, "b": 4.694, "c": 10.522, "beta": 101.81}, "sites": [["Cs", "2e", 0.1381, 0.25, 0.3854], ["Cs", "2e", 0.2915, 0.25, 0.9066], ["Pb", "2e", 0.5168, 0.25, 0.3759], ["Te", "2e", 0.629, 0.25, 0.7942], ["Se", "2e", 0.779, 0.25, 0.3487]], "relaxed_in": "r²SCAN+rVV10", "starting_structure": "a calculated one from the Alexandria database"}, "values": {"refractive_index_at_long_wavelengths": 2.36, "electronic_permittivity": 5.58, "refractive_index_at_589_nm": 2.78, "refractive_index_at_589_nm_by_polarisation": {"at 31° from c": 2.47, "at 43° from a": 2.65, "along b": 3.2}, "birefringence_at_long_wavelengths": 0.271, "birefringence_at_589_nm": 0.73, "abbe_number": null, "onset_of_direct_absorption_at_1_per_μm_eV": 1.88, "onset_above_band_gap_eV": 0.28, "onset_of_direct_absorption_at_10_per_μm_eV": 2.5, "direct_absorption_at_589_nm_per_μm": 7.0, "efficiency_of_an_ideal_solar_cell_0.5_μm_thick_by_direct_absorption_percent": 20.1}, "ground_state": {"method": "r²SCAN+rVV10", "program": "dft", "energy_above_hull_meV_per_atom": 28, "magnetic_order": "none"}, "notes_on_the_results": {"notes": ["Every transition is moved up by 0.30 eV, which makes the least direct gap 1.87 eV, as in HSE06. The band gap in HSE06 is 1.60 eV, and without phonons nothing is absorbed between the two.", "The transition across r²SCAN+rVV10's least direct gap, at Γ, is weak: its Kane energy 2|p|²/m is 0.14 eV, as a mean over polarisations. The first transition at that point whose mean Kane energy is 1 eV or more lies 0.17 eV higher.", "Some polarisation reaches 1 per μm at 1.87 eV, and at 2.50 eV all of them do, a spread of 0.63 eV. The first polarisation lies at 27° from c and the last at 14° from a, 89° apart.", "Up to 9 eV, the mean ε₂, smoothed by 0.1 eV, has peaks of 1.3 at 2.1 eV, 7.2 at 3.0 eV and 7.1 at 4.6 eV.", "Light of 589 nm lies above the direct gap, so the index there is the real part of a complex one, which we haven't tested and which can change fast with the wavelength. The mean index rises by 0.5770 from 656 to 486 nm, for an Abbe number of 3.1, which doesn't count, since the crystal absorbs at or near those wavelengths.", "Sunlight (AM1.5G) offers 25.6 mA/cm² above the band gap of 1.60 eV, of which a film 500 nm thick on a mirror, with no reflection at its front, absorbs 17.0 by direct transitions. With only the radiative loss of a perfect absorber with that gap, a film's efficiency would be 20.1%.", "Spin–orbit coupling, which is left out, narrows the least direct gap by 0.25 eV, and may move the onsets by as much. The absorption at 589 nm could then be much stronger."]}, "run_times": {"this_property": ["HSE06 single point with band energies (10 atoms, 48 k-points, bands at 4 k-points): 38 s on 32 vCPUs (Intel Xeon).", "r²SCAN+rVV10 single point with independent-particle optics (10 atoms, 36 k-points, 18-point k-mesh for the optics, 142 bands, k·p interpolation between the k-points): 1.8 min on 4 vCPUs (Intel Xeon).", "r²SCAN+rVV10 single point with independent-particle optics (10 atoms, 36 k-points, 1 k-point for the optics, 25 empty bands): 60 s on 4 vCPUs (Intel Xeon).", "Together these used 32 vCPU-minutes."]}}